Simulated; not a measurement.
{"formula": "K2NbOF5", "space_group": "I4", "property": "effective masses", "method": {"name": "r²SCAN without spin–orbit coupling or phonons, as the bare bands' conductivity masses, averaged over each edge's carriers at 300 K", "program": "The DFT code and BoltzTraP2 26.3.1"}, "notes": ["A carrier's mass is the harmonic mean over directions.", "The distance to the next band is the least at one k-point, among the states within 0.1 eV of the edge.", "A density-of-states mass gives the effective density of states at 300 K, and can lie under the conductivity mass where a band isn't parabolic.", "Values are capped at 50 mₑ. A heavier mass is only rough, and the interpolation's noise can make it far too light.", "Coordinates of k are in the reciprocal axes of the conventional cell.", "The remaining notes are on the crystal's structure and ground state.", "In a wide-gap oxide of Ti, V, Nb, Ta, Mo or W, the gap in r²SCAN is typically 0 to 15% below the measured edge of absorption, by our tests."], "caution": "Some of these results are doubtful; see the notes after them.", "values": {"electron_mass_mₑ": 41, "electron_masses_by_direction_mₑ": {"in the ab plane": 28, "along c": "over 50"}, "electron_density_of_states_mass_mₑ": 24, "effective_density_of_conduction_states_at_300_K_per_cm3": 3e+21, "conduction_bottom_at": "zone-boundary point k = (0, 0, 1)", "distance_to_the_next_conduction_band_eV": 0.75, "hole_mass_mₑ": "over 50", "hole_masses_by_direction_mₑ": {"in the ab plane": "over 50", "along c": "over 50"}, "hole_density_of_states_mass_mₑ": 46, "effective_density_of_valence_states_at_300_K_per_cm3": 7.9e+21, "valence_top_at": "near k = (0.26, 0.37, 0)", "distance_to_the_next_valence_band_eV": 0.12}, "structure": {"cell": {"a": 5.787, "c": 9.37}, "sites": [["K", "4b", 0, 0.5, 0], ["Nb", "2a", 0, 0, 0.2375], ["O", "2a", 0, 0, 0.0494], ["F", "2a", 0, 0, 0.4614], ["F", "8c", 0.1532, 0.7027, 0.2591]], "relaxed_in": "r²SCAN", "starting_structure": "a calculated one from the Alexandria database"}, "ground_state": {"method": "r²SCAN", "program": "dft", "energy_above_hull_meV_per_atom": 48, "magnetic_order": "none"}, "notes_on_the_results": {"notes": ["Electrons, whose edge lies at the zone-boundary point k = (0, 0, 1): 27.7 mₑ in the ab plane and 4300 along c, with a harmonic mean of 41.5. Their density-of-states mass, with all bands and valleys, is 24.2 mₑ. At the edge's own wavevector, the next band lies 0.97 eV higher. Among the states within 0.1 eV of the edge, that vertical distance falls to about 0.75 eV.", "The valence band comes within 0.02 eV of its top at a point near k = (0.27, 0.4, 0) too.", "Holes, whose edge lies at a point near k = (0.26, 0.37, 0): 240 mₑ in the ab plane and 170 along c, with a harmonic mean of 210. Their band comes within 0.02 eV of that edge at a point near k = (0.27, 0.4, 0). Their density-of-states mass, with all bands and valleys, is 46.1 mₑ. At the edge's own wavevector, the next band lies 0.22 eV lower. Among the states within 0.1 eV of the edge, that vertical distance falls to about 0.12 eV.", "HSE06 puts the valence top near k = (0.25, 0.25, 0), so the holes' masses may differ from these.", "The remaining notes are on the crystal's structure and ground state.", "The crystal's relaxation began in space group P1 with 9 atoms in the primitive cell, and ended within 0.03 Å of the higher symmetry of space group I4."], "on_the_method": {"known_error": "We have no test on bands as narrow as its electrons' and holes', whose masses depend strongly on the functional, and whose real carriers often hop as small polarons."}}, "run_times": {"this_property": ["r²SCAN single point with band energies, 3 runs (9 atoms, 4×4×4 k-mesh): from 9 s (bands at 172 k-points) to 20 s (bands at 320 k-points) on 16 vCPUs, summing to 48 s.", "r²SCAN single point with band energies, 2 runs (9 atoms, 4×4×4 k-mesh): 21 s (bands at 1 k-point) and 29 s (bands at 47 k-points) on 4 vCPUs (Intel Xeon).", "BoltzTraP2, band interpolation and Boltzmann transport (9 atoms, 4 bands, 179 irreducible k-points): 5 s on 4 vCPUs (AMD EPYC).", "Together these used 16 vCPU-minutes."]}}